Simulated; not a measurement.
{"formula": "ZnGa2GeN4", "space_group": "I-42m", "property": "point defect", "of": {"defect": "Tm on Zn's site"}, "method": {"name": "HSE06 supercell at one k-point, with the atoms held where r²SCAN left them after a search in PBEsol, and corrected for its size, with the 4f electrons of Tm held in the core, as many as Tm³⁺ has", "program": "VASP 6.6.1, with our DFT code for the band gap and the permittivities, and pydefect 0.10.1 for the correction", "known_error": "This sort of defect wasn't checked systematically, but donors' levels deeper than 0.1 eV were 0.3 eV from measured ones on average, and anion vacancies' 0.5 eV; any level at which the 4f shell of Tm gains or loses an electron is missing, and so is any charge that needs one."}, "notes": ["Charges from +1 to −1 were calculated, in a supercell of 80 atoms whose images lie 10.0 Å apart. There, at one mean-value k-point, away from Γ, VASP relaxed nine defect structures with PBEsol, and then, with r²SCAN, the best at each charge that the defect held. A relaxation stops, often at its first step in the second functional, once it is predicted to gain under 4 meV more in the first or 8 meV in the second, and that gain is counted. One that runs out of steps may have up to 50 meV left. The size correction (after Kumagai and Oba) uses a static permittivity of 9.9 to 10.1 by axis.", "Only the nearest neighbours are listed, so longer bonds may be left out.", "The remaining notes are on the crystal's structure and ground state.", "The gap in r²SCAN is typically 20 to 30% too narrow, by our tests."], "caution": "Some of these results are doubtful; see the notes after them.", "values": {"host_band_gap_eV": 2.99, "stable_charges": [1, 0], "transition_levels": [{"charges": "+1/0", "above_valence_band_eV": 2.96, "below_conduction_band_eV": 0.03, "kind": "shallow donor"}]}, "structure": {"cell": {"a": 4.524, "c": 8.867}, "sites": [["Zn", "2a", 0, 0, 0], ["Ga", "4d", 0, 0.5, 0.25], ["Ge", "2b", 0, 0, 0.5], ["N", "8i", 0.234, 0.234, 0.3748]], "relaxed_in": "r²SCAN", "starting_structure": "a calculated one from the Alexandria database"}, "ground_state": {"method": "r²SCAN", "program": "our DFT code", "energy_above_hull_meV_per_atom": 6, "magnetic_order": "none"}, "notes_on_the_results": {"notes": ["VASP then ran HSE06 on two of the defect's structures and on the perfect cell, with the atoms held. Those are the states that were stable in r²SCAN or might become so, and the hybrid hasn't tested any other charge. The valence-band top is the perfect cell's highest level, moved by r²SCAN's step from its k-point to the true top, and the gap of 3.0 eV is HSE06's by our DFT code.", "As the Fermi level rises through the gap, the defect's charge goes from +1 to 0. (+1/0) is shallow: no deeper state of its electron was found, and a hydrogen-like model with a calculated band mass of 0.19 free-electron masses binds it by roughly 0.026 eV. No negative state was found to be stable in the gap.", "Counting from the valence-band top, the study from r²SCAN's energies, in the same gap, has (+1/0) shallow, about 0.026 eV from the conduction-band bottom by a hydrogen-like model.", "At a charge of +1, it has 4 N at 2.16 Å, where Zn had 4 N at 2.03 Å.", "In HSE06 some of the charge is in a band at a charge of 0, so that state is left out.", "The 4f electrons of Tm are held in the core, so any band edge, level or trapping that they would bring is left out. At a charge of −1 the extra electrons spread widely from each of the search's usual starting structures that settled in PBEsol, whose conduction band lies too low. So three distorted starting structures were relaxed again at a k-point where that band lies 1.04 eV higher. None gave a settled structure with those electrons localised in the gap. A DX centre isn't ruled out.", "These further numbers aren't settled. A state at a charge of 0 isn't counted, since some of the charge is in a band. If it is counted, then by HSE06's own states, at +1 and 0, (+1/0) lies 0.59 eV inside the conduction band. The energy of so spread an electron depends on the cell. At its one k-point, the perfect crystal's lowest empty level lies 0.95 eV above the conduction-band bottom, and the electron gains up to 0.14 eV by exchange with itself.", "A shallow level's depth isn't the hybrid's own, since the model takes its mass and permittivity from the study in r²SCAN. HSE06 often makes so wide a gap too narrow, by a few tenths of an eV or, in the widest, by over 2 eV, so levels may lie further from one edge or both than is given, and one just inside the true gap may be missed."]}, "run_times": {"this_property": ["Our DFT code, r²SCAN single point (8 atoms, 5×5×5 k-mesh): 7 s on 4 vCPUs (AMD EPYC).", "Our DFT code, HSE06 single point (8 atoms, 5×5×5 k-mesh): 13 s on 16 vCPUs (AMD EPYC).", "Our DFT code, r²SCAN single point with band energies (8 atoms, 245 k-points, bands at 4 k-points): 8 s on 4 vCPUs (AMD EPYC).", "Our DFT code, r²SCAN DFPT Γ-point phonons, permittivity and Born charges with their ground state (8 atoms, 147 k-points, further k-points of its own for the field's response): 83 s on 4 vCPUs (Intel Xeon Platinum 8488C).", "pydefect, finite-size charge corrections, 9 runs: 2 to 3 s each on 4 vCPUs, summing to 20 s.", "Its runs, timed or not, include those on the perfect crystal, and the semilocal search for the defect's structures."]}}